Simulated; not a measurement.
{"formula": "Ca2CoWO6", "space_group": "P2_1/c", "property": "effective masses", "method": {"name": "r²SCAN+U without spin–orbit coupling or phonons, as the bare bands' conductivity masses, averaged over each edge's carriers at 300 K", "program": "The DFT code and BoltzTraP2 26.3.1"}, "notes": ["A carrier's mass is the harmonic mean over directions.", "The distance to the next band is the least at one k-point, among the states within 0.1 eV of the edge.", "Spin–orbit coupling on its heavy atoms can change the masses markedly.", "The moments are held in their order, which a real crystal may have lost at 300 K. Another order, even of nearly the same energy, can halve or double a heavy mass.", "These masses can depend strongly on the U, and with the same U two codes differed by a quarter in one of our tests. Real carriers in such a crystal may hop as small polarons, which are left out.", "The remaining notes are on the crystal's structure and ground state.", "In our tests on oxides, the gap in r²SCAN with a U missed measured ones by 0.5 eV on average, and was about as often too wide as too narrow.", "r²SCAN+U can choose the wrong magnetic order, or give one to a crystal that really has none."], "caution": "Some of these results are doubtful; see the notes after them.", "structure": {"cell": {"a": 5.405, "b": 5.59, "c": 9.392, "beta": 124.8}, "sites": [["Ca", "4e", 0.2336, 0.0555, 0.7474], ["Co", "2a", 0, 0, 0], ["W", "2d", 0.5, 0, 0.5], ["O", "4e", 0.1677, 0.1923, 0.4549], ["O", "4e", 0.2596, 0.7172, 0.4469], ["O", "4e", 0.3555, 0.0317, 0.2608]], "relaxed_in": "r²SCAN+U (U = 2.3 eV on Co and 3 eV on W)", "starting_structure": "a measured one from the Crystallography Open Database"}, "values": {"electron_mass_mₑ": 7.3, "electron_masses_by_direction_mₑ": {"along b": 3.9, "at 22° from the normal to the bc plane": 11, "at 22° from c": 17}, "electron_density_of_states_mass_mₑ": 9.8, "effective_density_of_conduction_states_at_300_K_per_cm3": 7.7e+20, "distance_to_the_next_conduction_band_of_its_spin_eV": 0.0, "hole_mass_mₑ": 5.3, "hole_masses_by_direction_mₑ": {"at 10° from the normal to the ab plane": 3.0, "along b": 6.6, "at 10° from a": 14}, "hole_density_of_states_mass_mₑ": 9.8, "effective_density_of_valence_states_at_300_K_per_cm3": 7.6e+20, "distance_to_the_next_valence_band_of_its_spin_eV": 0.0}, "ground_state": {"method": "r²SCAN+U", "program": "dft", "energy_above_hull_meV_per_atom": 0, "magnetic_order": "antiferromagnetic"}, "notes_on_the_results": {"notes": ["Two bands of one spin meet at the valence top.", "The magnetic cell is twice as large as the crystal's primitive cell. That folds the bands, so the next band can be the same one, brought from another wavevector."], "on_the_method": {"known_error": "We have no test on magnets or on bands as narrow as its electrons' and holes', whose masses depend strongly on the functional and the U, and whose real carriers often hop as small polarons."}}, "run_times": {"this_property": ["r²SCAN+U single point with band energies, 7 runs (40 atoms, 96 k-points, spin-polarised): from 1.9 min (bands at 160 k-points) to 6.7 min (bands at 268 k-points) on 16 vCPUs (AMD EPYC), summing to 26 min.", "BoltzTraP2, band interpolation and Boltzmann transport (40 atoms, 30 bands, 537 irreducible k-points): 9 s on 4 vCPUs (Intel Xeon).", "Together these used 7.0 vCPU-hours."]}}